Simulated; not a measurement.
{"formula": "Ba2Zn3Ga5", "space_group": "Ibam", "property": "relaxed structure and formation energy", "method": {"name": "r²SCAN", "program": "dft", "known_error": "On alloys and other crystals with few anions or none in our tests, it missed measured formation enthalpies by 0.05 eV per atom and volumes by 1.5% on average. Its competing phases and elements may have used any of our builds. Put on one zero, their energies agreed within 0.13 meV per atom in nine of ten, but about one magnetic run in fifty ended in another state."}, "notes": ["A learned potential took the relaxation's first steps, and DFT finished it. No distortion of lower symmetry was looked for, except any that an order of spins or orbitals brings, so the crystal may be unstable against one.", "The hull is built from a list of measured and predicted phases of these elements, in the same method. Most of those were relaxed by a learned potential and then loosely by DFT, which in a few left the potential's cell as it was.", "The states at the Fermi level are averaged over about 0.1 eV.", "A label such as Zn1 counts that element's sites, in the structure's order.", "The formation energy is relative to bcc Ba, hcp Zn and α-Ga."], "structure": {"cell": {"a": 10.937, "b": 12.683, "c": 6.34}, "sites": [["Ba", "8j", 0.2506, 0.1255, 0], ["Zn", "4a", 0, 0, 0.25], ["Zn", "8j", 0.1273, 0.3757, 0], ["Ga", "4b", 0.5, 0, 0.25], ["Ga", "8g", 0, 0.2483, 0.25], ["Ga", "8j", 0.1297, 0.8753, 0]], "relaxed_in": "r²SCAN", "before_relaxation": {"source": "a guess, made by putting other elements into a known structure and scaling its cell", "space_group": "Ibam", "cell": {"a": 11.248, "b": 12.616, "c": 6.298}, "sites": [["Ba", "8j", 0.2449, 0.1255, 0], ["Zn", "4a", 0, 0, 0.25], ["Zn", "8j", 0.135, 0.3792, 0], ["Ga", "4b", 0.5, 0, 0.25], ["Ga", "8g", 0, 0.2595, 0.25], ["Ga", "8j", 0.1261, 0.8734, 0]]}}, "values": {"formation_energy_eV_per_atom": -0.416, "energy_above_hull_meV_per_atom": 20, "cohesive_energy_eV_per_atom": 2.68, "band_gap_eV": 0.0, "states_at_fermi_level_per_eV_per_atom": 0.35, "unenhanced_sommerfeld_coefficient_mJ_per_K2_per_mol_of_atoms": 0.82, "density_g_per_cm3": 6.19, "volume_Å3_per_atom": 21.99, "magnetic_order": "none", "dimensions_of_bonding": 3, "is_polar": false, "nearest_neighbours_Å": {"Zn–Ga": 2.63, "Ga–Ga": 2.64, "Ba–Ga": 3.43}, "neighbours": {"Ba": "10 Ga at 3.43 to 3.54 Å and 6 Zn (3 at 3.44, 1 at 3.45 and 2 at 3.54 Å)", "Zn1": "6 Ga (4 at 2.65 and 2 at 3.15 Å), 2 Zn at 3.17 Å and 4 Ba at 3.54 Å [distorted cuboctahedron]", "Zn2": "5 Ga (2 at 2.63 and 3 at 2.66 Å) and 4 Ba (3 at 3.44 and 1 at 3.45 Å)", "Ga1": "4 Zn at 2.63 Å, 4 Ga (2 at 3.17 and 2 at 3.19 Å) and 4 Ba at 3.53 Å [distorted cuboctahedron]", "Ga2": "5 Ga (2 at 2.64, 2 at 3.17 and 1 at 3.19 Å), 3 Zn (2 at 2.66 and 1 at 3.15 Å) and 4 Ba (2 at 3.53 and 2 at 3.54 Å) [distorted cuboctahedron]", "Ga3": "2 Ga at 2.64 Å, 3 Zn (2 at 2.65 and 1 at 2.66 Å) and 4 Ba (3 at 3.43 and 1 at 3.44 Å)"}, "lowest_mixture_of_other_formulas": [{"formula": "BaGa4", "space_group": "I4/mmm", "share_of_atoms": 0.365, "formation_energy_eV_per_atom": -0.509, "structure_is_from": "the Materials Project"}, {"formula": "BaZn13", "space_group": "Fm-3c", "share_of_atoms": 0.323, "formation_energy_eV_per_atom": -0.216, "structure_is_from": "the Materials Project"}, {"formula": "BaGa2", "space_group": "P6/mmm", "share_of_atoms": 0.311, "formation_energy_eV_per_atom": -0.577, "structure_is_from": "the Materials Project"}], "energy_above_that_mixture_meV_per_atom": 20}, "notes_on_the_results": {"notes": ["Another structure of this formula, one from Alexandria in space group P-4m2, lies 15 meV per atom above the crystal.", "No lower state came from starting with parallel spins."]}, "run_times": {"relaxation_and_ground_state": ["The learned potential PET-MAD, first guess at the structure, which DFT may not use (20 atoms): 11 s on 4 vCPUs (AMD EPYC).", "r²SCAN single point, 2 runs (20 atoms): 27 s (24 k-points, spin-polarised) and 28 s (96 k-points, light settings) on 4 vCPUs (Intel Xeon).", "r²SCAN single point, 3 runs (20 atoms): from 19 s (256 k-points) to 27 s (96 k-points, spin-polarised, light settings) on 16 vCPUs (Intel Xeon), summing to 67 s.", "r²SCAN relaxation (20 atoms, 96 k-points, 4 steps): 21 s on 16 vCPUs (Intel Xeon).", "r²SCAN single point with band energies (20 atoms, 96 k-points, bands at 117 k-points): 40 s on 16 vCPUs (Intel Xeon).", "Together these used 39 vCPU-minutes."]}}